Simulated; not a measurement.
{"formula": "C20H32O6", "space_group": "C2", "property": "effective masses", "method": {"name": "r²SCAN+rVV10 without spin–orbit coupling or phonons, as the bare bands' conductivity masses, averaged over each edge's carriers at 300 K", "program": "The DFT code and BoltzTraP2 26.3.1"}, "notes": ["A carrier's mass is the harmonic mean over directions.", "The distance to the next band is the least at one k-point, among the states within 0.1 eV of the edge.", "A density-of-states mass gives the effective density of states at 300 K, and can lie under the conductivity mass where a band isn't parabolic.", "Coordinates of k are in the reciprocal axes of the conventional cell.", "The remaining notes are on the crystal's structure and ground state.", "In a crystal of molecules, the gap in r²SCAN+rVV10 was typically 35 to 45% narrower than by G₀W₀ in our tests."], "values": {"electron_mass_mₑ": 6.5, "electron_masses_by_direction_mₑ": {"at 16° from a": 4.4, "at 16° from the normal to the ab plane": 8.2, "along b": 9.1}, "electron_density_of_states_mass_mₑ": 5.1, "effective_density_of_conduction_states_at_300_K_per_cm3": 2.9e+20, "conduction_bottom_at": "zone-boundary point k = (0, 0, 0.5)", "distance_to_the_next_conduction_band_eV": 0.11, "hole_mass_mₑ": 12, "hole_masses_by_direction_mₑ": {"at 2° from a": 5.6, "at 2° from the normal to the ab plane": 21, "along b": 32}, "hole_density_of_states_mass_mₑ": 10, "effective_density_of_valence_states_at_300_K_per_cm3": 8.1e+20, "valence_top_at": "near k = (1, 0.2, 0)", "distance_to_the_next_valence_band_eV": 0.01}, "structure": {"cell": {"a": 17.351, "b": 5.446, "c": 12.725, "beta": 126.31}, "sites": [["C", "4c", 0.0073, -0.0248, 0.2342], ["C", "4c", 0.0395, 0.8296, 0.1637], ["C", "4c", 0.0578, 0.1888, 0.8514], ["C", "4c", 0.0877, 0.3461, 0.7828], ["C", "4c", 0.0908, 0.0677, 0.3655], ["C", "4c", 0.1008, 1, 0.474], ["C", "4c", 0.1433, 0.2792, 0.6547], ["C", "4c", 0.1593, 0.2407, 0.3679], ["C", "4c", 0.1797, 0.0864, 0.6088], ["C", "4c", 0.1926, 0.2622, 0.0693], ["H", "4c", 0.0224, 0.7528, 0.9266], ["H", "4c", 0.0357, 0.8561, 0.75], ["H", "4c", 0.0186, 0.3104, 0.8742], ["H", "4c", 0.0256, 0.4353, 0.6971], ["H", "4c", 0.0496, 0.8739, 0.4673], ["H", "4c", 0.0776, 0.9449, 0.138], ["H", "4c", 0.0869, 0.68, 0.2251], ["H", "4c", 0.1387, 0.4881, 0.8469], ["H", "4c", 0.1573, 0.4219, 0.4034], ["H", "4c", 0.1467, 0.3857, 0.0785], ["H", "4c", 0.1425, 0.2645, 0.2713], ["H", "4c", 0.2075, 0.9316, 0.6759], ["H", "4c", 0.2333, 0.1765, 0.4317], ["H", "4c", 0.2371, 0.3734, 0.0528], ["H", "4c", 0.2374, 0.1708, 0.6103], ["H", "4c", 0.2393, 0.1613, 0.1603], ["O", "4c", 0.1314, 0.1862, 0.7418], ["O", "4c", 0.137, 0.086, 0.9696], ["O", "4c", 0.126, 0.4904, 0.6178]], "relaxed_in": "r²SCAN+rVV10", "starting_structure": "a measured one from the Crystallography Open Database"}, "ground_state": {"method": "r²SCAN+rVV10", "program": "dft", "energy_above_hull_meV_per_atom": 169, "magnetic_order": "none"}, "notes_on_the_results": {"notes": ["The remaining notes are on the crystal's structure and ground state.", "Its volume ends 8% smaller than in the measured structure from which it began. The calculation leaves out thermal and zero-point expansion."], "on_the_method": {"known_error": "We have no test on crystals of molecules or on bands as narrow as its electrons' and holes', whose masses depend strongly on the functional, and whose real carriers often hop as small polarons."}}, "run_times": {"this_property": ["r²SCAN+rVV10 single point with band energies, 5 runs (58 atoms, 24 k-points): from 10 s (bands at 1 k-point) to 72 s (bands at 320 k-points) on 16 vCPUs (AMD EPYC), summing to 3.5 min.", "BoltzTraP2, band interpolation and Boltzmann transport (58 atoms, 5 bands, 223 irreducible k-points): 3 s on 4 vCPUs (AMD EPYC).", "Together these used 57 vCPU-minutes."]}}